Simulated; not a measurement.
{"material": "Si₀.₄₆₈₇₅Ge₀.₄₆₈₇₅Sn₀.₀₆₂₅/Ge₀.₉₀₆₂₅Sn₀.₀₉₃₇₅ on Ge(001)", "family": "junctions of silicon, germanium and tin", "design": {"substrate": "Ge", "face": "001", "first": "Si0.46875Ge0.46875Sn0.0625", "second": "Ge0.90625Sn0.09375"}, "junction": "Si₀.₄₆₈₇₅Ge₀.₄₆₈₇₅Sn₀.₀₆₂₅/Ge₀.₉₀₆₂₅Sn₀.₀₉₃₇₅ on Ge(001)", "substrate": "Ge", "face": "001", "method": "VASP. Each layer is strained to the substrate's lattice and relaxed in r²SCAN+rVV10. Its band edges are HSE06's, plus the shift that spin–orbit coupling gives the valence edge in r²SCAN. A superlattice of the two, relaxed in r²SCAN, lines them up. An alloy's conduction edge is the centre of its lowest unfolded valley. Its valence edge comes from the centre of its cell's three top levels, split again by the standard three-band formula, with its parents' calculated splitting under this strain and the cell's own strength of spin–orbit coupling.", "check_against_measurements": {"summary": "Against 19 measured junctions on (001), the barrier for holes missed by 0.10 eV on average, which passed narrowly. Most were measured by only one laboratory each, 17 have pure silicon as one side, and only three differ in tin, by up to 10%. The four barriers for electrons all join silicon to alloys with at most 35% germanium, so those in germanium-rich or tin alloys are unchecked, as are junctions of germanium with its tin alloys, the (110) face and the gaps.", "properties": {"barrier for holes": {"bar": "met", "least_change_taken_as_resolved": "0.2 eV"}, "barrier for electrons": {"bar": "missed, with only four measured junctions against the six needed, though those were 0.05 eV off on average", "least_change_taken_as_resolved": "0.2 eV"}}}, "limits": "The atoms are at rest and the interfaces abrupt. Each layer is taken as coherent and uniform, whether or not it could be grown so. This method's gaps are mostly too small, by up to about 0.3 eV in cubic III–V compounds, 0.5 in cubic II–VI ones and 0.9 in ZnO, so it can close a narrow gap that is really open. Against the centre of the top levels in cells of 256 atoms, in r²SCAN without spin–orbit coupling, an alloy's valence edge was mostly within 0.04 eV, but up to 0.12 too low in alloys of very unlike anions, whose highest, partly localised level lay up to 0.18 above it. The small cell also mixes the valleys, so the conduction edge can lie 0.3 eV above the cell's lowest level, and is then uncertain by about 0.1.", "definition": "A barrier is the step in energy that a carrier meets in passing from the first layer into the second, as the mean of the superlattice's two interfaces. For electrons it is the second layer's conduction edge less the first's, and for holes the first layer's valence edge less the second's.", "barriers_eV": {"HSE06": {"electrons": 0.15, "holes": -0.398}, "HSE06 with spin–orbit coupling": {"electrons": 0.15, "holes": -0.467}}, "alignment_as_calculated": "of type II, with electrons in the first layer and holes in the second, whose edges lie 0.31 eV apart, though its smaller barrier is near enough to zero for the method's error to change the type", "first_layer": {"material": "Si0.46875Ge0.46875Sn0.0625", "cell": "one special quasirandom structure of 32 atoms", "unstrained_a_by_Vegards_law_A": 5.603, "mean_strain_in_plane_percent": 0.84, "strain_along_growth_axis_percent": -0.84, "mean_tensile_stress_in_plane_GPa": 1.5, "mean_bond_lengths_A": {"Ge–Ge": 2.456, "Ge–Sn": 2.586, "Si–Ge": 2.415, "Si–Si": 2.378, "Si–Sn": 2.545}, "band_gap_eV": {"HSE06": 0.821, "HSE06 with spin–orbit coupling": 0.776}, "HSE06_valleys_above_conduction_edge_eV": {"Δ": [0.19, 0.2, 0.0], "X": [0.27, 0.29, 0.11], "L": [0.38, 0.38, 0.36, 0.36], "Γ": [1.13]}, "splitting_of_top_two_valence_bands_from_its_parents_under_this_strain_eV": 0.082, "small_cells_own_highest_level_above_the_valence_edge_eV": -0.019, "structure_before_relaxing": {"cell_A": [[7.99, 0.0, 0.0], [0.0, 7.99, 0.0], [0.0, 0.0, 11.118]], "symbols": ["Si", "Ge", "Si", "Si", "Si", "Ge", "Ge", "Ge", "Si", "Si", "Ge", "Si", "Si", "Si", "Si", "Ge", "Ge", "Sn", "Ge", "Si", "Ge", "Ge", "Si", "Ge", "Ge", "Si", "Si", "Si", "Ge", "Sn", "Ge", "Ge"], "positions_A": [[0.0, 0.0, 0.695], [1.998, 0.0, 2.085], [1.998, 1.998, 3.474], [0.0, 1.998, 4.864], [0.0, 0.0, 6.254], [1.998, 0.0, 7.644], [1.998, 1.998, 9.034], [0.0, 1.998, 10.423], [0.0, 3.995, 0.695], [1.998, 3.995, 2.085], [1.998, 5.993, 3.474], [0.0, 5.993, 4.864], [0.0, 3.995, 6.254], [1.998, 3.995, 7.644], [1.998, 5.993, 9.034], [0.0, 5.993, 10.423], [3.995, 0.0, 0.695], [5.993, 0.0, 2.085], [5.993, 1.998, 3.474], [3.995, 1.998, 4.864], [3.995, 0.0, 6.254], [5.993, 0.0, 7.644], [5.993, 1.998, 9.034], [3.995, 1.998, 10.423], [3.995, 3.995, 0.695], [5.993, 3.995, 2.085], [5.993, 5.993, 3.474], [3.995, 5.993, 4.864], [3.995, 3.995, 6.254], [5.993, 3.995, 7.644], [5.993, 5.993, 9.034], [3.995, 5.993, 10.423]]}, "structure_after_relaxing": {"cell_A": [[7.99, 0.0, 0.0], [0.0, 7.99, 0.0], [0.0, 0.0, 11.112]], "symbols": ["Si", "Ge", "Si", "Si", "Si", "Ge", "Ge", "Ge", "Si", "Si", "Ge", "Si", "Si", "Si", "Si", "Ge", "Ge", "Sn", "Ge", "Si", "Ge", "Ge", "Si", "Ge", "Ge", "Si", "Si", "Si", "Ge", "Sn", "Ge", "Ge"], "positions_A": [[0.108, -0.0, 0.646], [1.965, 0.034, 2.107], [1.985, 2.013, 3.473], [0.061, 2.009, 4.879], [0.004, -0.0, 6.201], [1.969, -0.03, 7.612], [1.981, 2.043, 8.974], [0.006, 2.007, 10.452], [0.004, 3.994, 0.756], [1.97, 3.968, 2.108], [1.984, 5.983, 3.47], [0.005, 5.98, 4.88], [0.127, 3.997, 6.172], [1.965, 4.026, 7.61], [1.981, 5.95, 8.976], [0.067, 5.978, 10.451], [3.883, -0.0, 0.647], [6.016, -0.029, 2.104], [6.007, 2.113, 3.572], [3.939, 2.013, 4.829], [3.996, -0.0, 6.194], [6.026, 0.03, 7.622], [6.008, 1.914, 9.099], [3.99, 2.007, 10.394], [3.995, 3.993, 0.752], [6.024, 4.022, 2.117], [6.007, 5.873, 3.575], [3.992, 5.976, 4.829], [3.863, 3.997, 6.177], [6.017, 3.969, 7.614], [6.008, 6.075, 9.098], [3.931, 5.978, 10.394]]}}, "second_layer": {"material": "Ge0.90625Sn0.09375", "cell": "one special quasirandom structure of 32 atoms", "unstrained_a_by_Vegards_law_A": 5.733, "mean_strain_in_plane_percent": -1.45, "strain_along_growth_axis_percent": 1.27, "mean_tensile_stress_in_plane_GPa": -2.1, "mean_bond_lengths_A": {"Ge–Ge": 2.448, "Ge–Sn": 2.568, "Sn–Sn": 2.7}, "band_gap_eV": {"HSE06": 0.573, "HSE06 with spin–orbit coupling": 0.459}, "HSE06_valleys_above_conduction_edge_eV": {"L": [0.03, 0.0, 0.01, 0.01], "Γ": [0.01], "Δ": [0.21, 0.21, 0.43], "X": [0.38, 0.34, 0.55]}, "splitting_of_top_two_valence_bands_from_its_parents_under_this_strain_eV": 0.112, "small_cells_own_highest_level_above_the_valence_edge_eV": 0.022, "structure_before_relaxing": {"cell_A": [[7.99, 0.0, 0.0], [0.0, 7.99, 0.0], [0.0, 0.0, 11.624]], "symbols": ["Ge", "Ge", "Ge", "Ge", "Ge", "Ge", "Ge", "Ge", "Ge", "Ge", "Ge", "Ge", "Ge", "Ge", "Ge", "Ge", "Ge", "Ge", "Ge", "Ge", "Ge", "Ge", "Sn", "Ge", "Ge", "Ge", "Ge", "Ge", "Ge", "Sn", "Ge", "Sn"], "positions_A": [[0.0, 0.0, 0.727], [1.998, 0.0, 2.18], [1.998, 1.998, 3.633], [0.0, 1.998, 5.086], [0.0, 0.0, 6.539], [1.998, 0.0, 7.992], [1.998, 1.998, 9.445], [0.0, 1.998, 10.898], [0.0, 3.995, 0.727], [1.998, 3.995, 2.18], [1.998, 5.993, 3.633], [0.0, 5.993, 5.086], [0.0, 3.995, 6.539], [1.998, 3.995, 7.992], [1.998, 5.993, 9.445], [0.0, 5.993, 10.898], [3.995, 0.0, 0.727], [5.993, 0.0, 2.18], [5.993, 1.998, 3.633], [3.995, 1.998, 5.086], [3.995, 0.0, 6.539], [5.993, 0.0, 7.992], [5.993, 1.998, 9.445], [3.995, 1.998, 10.898], [3.995, 3.995, 0.727], [5.993, 3.995, 2.18], [5.993, 5.993, 3.633], [3.995, 5.993, 5.086], [3.995, 3.995, 6.539], [5.993, 3.995, 7.992], [5.993, 5.993, 9.445], [3.995, 5.993, 10.898]]}, "structure_after_relaxing": {"cell_A": [[7.99, 0.0, 0.0], [0.0, 7.99, 0.0], [0.0, 0.0, 11.611]], "symbols": ["Ge", "Ge", "Ge", "Ge", "Ge", "Ge", "Ge", "Ge", "Ge", "Ge", "Ge", "Ge", "Ge", "Ge", "Ge", "Ge", "Ge", "Ge", "Ge", "Ge", "Ge", "Ge", "Sn", "Ge", "Ge", "Ge", "Ge", "Ge", "Ge", "Sn", "Ge", "Sn"], "positions_A": [[0.034, -0.014, 0.767], [1.982, -0.003, 2.222], [1.981, 1.98, 3.624], [0.018, 1.978, 5.052], [0.019, 0.001, 6.487], [1.981, 0.016, 7.964], [1.992, 1.996, 9.448], [0.098, 1.989, 10.991], [0.018, 4.016, 0.749], [1.982, 3.998, 2.224], [1.996, 6.009, 3.609], [0.031, 6.006, 5.037], [0.1, 3.988, 6.407], [1.977, 3.974, 7.952], [1.918, 5.988, 9.347], [0.026, 6.012, 10.893], [3.966, 0.062, 0.85], [6.01, 0.014, 2.203], [6.01, 1.996, 3.65], [3.977, 1.978, 5.053], [3.978, -0.017, 6.511], [6.011, -0.051, 7.885], [5.983, 1.92, 9.528], [3.885, 1.984, 11.004], [3.98, 3.933, 0.831], [6.01, 3.98, 2.203], [5.993, 5.992, 3.631], [3.962, 6.007, 5.036], [3.887, 4.004, 6.428], [6.003, 4.058, 7.879], [6.089, 6.085, 9.421], [3.986, 6.006, 10.897]]}}, "superlattice_before_relaxing": {"cell_A": [[7.99, 0.0, 0.0], [0.0, 7.99, 0.0], [0.0, 0.0, 34.084]], "symbols": ["Si", "Ge", "Si", "Si", "Si", "Ge", "Ge", "Ge", "Si", "Si", "Ge", "Si", "Si", "Si", "Si", "Ge", "Ge", "Sn", "Ge", "Si", "Ge", "Ge", "Si", "Ge", "Ge", "Si", "Si", "Si", "Ge", "Sn", "Ge", "Ge", "Si", "Ge", "Si", "Si", "Si", "Si", "Ge", "Si", "Ge", "Sn", "Ge", "Si", "Ge", "Si", "Si", "Si", "Ge", "Ge", "Ge", "Ge", "Ge", "Ge", "Ge", "Ge", "Ge", "Ge", "Ge", "Ge", "Ge", "Ge", "Ge", "Ge", "Ge", "Ge", "Ge", "Ge", "Ge", "Ge", "Sn", "Ge", "Ge", "Ge", "Ge", "Ge", "Ge", "Sn", "Ge", "Sn", "Ge", "Ge", "Ge", "Ge", "Ge", "Ge", "Ge", "Ge", "Ge", "Ge", "Ge", "Ge", "Ge", "Ge", "Ge", "Ge"], "positions_A": [[0.108, 7.99, 0.646], [1.965, 0.034, 2.107], [1.985, 2.013, 3.473], [0.061, 2.009, 4.879], [0.004, 7.99, 6.201], [1.969, 7.961, 7.612], [1.981, 2.043, 8.974], [0.006, 2.007, 10.452], [0.004, 3.994, 0.756], [1.97, 3.968, 2.108], [1.984, 5.983, 3.47], [0.005, 5.98, 4.88], [0.127, 3.997, 6.172], [1.965, 4.026, 7.61], [1.981, 5.95, 8.976], [0.067, 5.978, 10.451], [3.883, 7.99, 0.647], [6.016, 7.962, 2.104], [6.007, 2.113, 3.572], [3.939, 2.013, 4.829], [3.996, 7.99, 6.194], [6.026, 0.03, 7.622], [6.008, 1.914, 9.099], [3.99, 2.007, 10.394], [3.995, 3.993, 0.752], [6.024, 4.022, 2.117], [6.007, 5.873, 3.575], [3.992, 5.976, 4.829], [3.863, 3.997, 6.177], [6.017, 3.969, 7.614], [6.008, 6.075, 9.098], [3.931, 5.978, 10.394], [0.108, 7.99, 11.758], [1.965, 0.034, 13.219], [1.985, 2.013, 14.585], [0.061, 2.009, 15.991], [0.004, 3.994, 11.867], [1.97, 3.968, 13.219], [1.984, 5.983, 14.581], [0.005, 5.98, 15.991], [3.883, 7.99, 11.758], [6.016, 7.962, 13.216], [6.007, 2.113, 14.684], [3.939, 2.013, 15.941], [3.995, 3.993, 11.864], [6.024, 4.022, 13.229], [6.007, 5.873, 14.686], [3.992, 5.976, 15.941], [0.034, 7.976, 17.435], [1.982, 7.987, 18.889], [1.981, 1.98, 20.292], [0.018, 1.978, 21.719], [0.019, 0.001, 23.154], [1.981, 0.016, 24.631], [1.992, 1.996, 26.116], [0.098, 1.989, 27.658], [0.018, 4.016, 17.416], [1.982, 3.998, 18.892], [1.996, 6.009, 20.276], [0.031, 6.006, 21.704], [0.1, 3.988, 23.074], [1.977, 3.974, 24.619], [1.918, 5.988, 26.014], [0.026, 6.012, 27.56], [3.966, 0.062, 17.517], [6.01, 0.014, 18.871], [6.01, 1.996, 20.318], [3.977, 1.978, 21.72], [3.978, 7.974, 23.178], [6.011, 7.939, 24.552], [5.983, 1.92, 26.195], [3.885, 1.984, 27.671], [3.98, 3.933, 17.498], [6.01, 3.98, 18.871], [5.993, 5.992, 20.298], [3.962, 6.007, 21.703], [3.887, 4.004, 23.095], [6.003, 4.058, 24.546], [6.089, 6.085, 26.089], [3.986, 6.006, 27.564], [0.034, 7.976, 29.046], [1.982, 7.987, 30.5], [1.981, 1.98, 31.903], [0.018, 1.978, 33.33], [0.018, 4.016, 29.027], [1.982, 3.998, 30.503], [1.996, 6.009, 31.887], [0.031, 6.006, 33.316], [3.966, 0.062, 29.129], [6.01, 0.014, 30.482], [6.01, 1.996, 31.929], [3.977, 1.978, 33.331], [3.98, 3.933, 29.109], [6.01, 3.98, 30.482], [5.993, 5.992, 31.91], [3.962, 6.007, 33.315]]}, "superlattice_after_relaxing": {"cell_A": [[7.99, 0.0, 0.0], [0.0, 7.99, 0.0], [0.0, 0.0, 34.084]], "symbols": ["Si", "Ge", "Si", "Si", "Si", "Ge", "Ge", "Ge", "Si", "Si", "Ge", "Si", "Si", "Si", "Si", "Ge", "Ge", "Sn", "Ge", "Si", "Ge", "Ge", "Si", "Ge", "Ge", "Si", "Si", "Si", "Ge", "Sn", "Ge", "Ge", "Si", "Ge", "Si", "Si", "Si", "Si", "Ge", "Si", "Ge", "Sn", "Ge", "Si", "Ge", "Si", "Si", "Si", "Ge", "Ge", "Ge", "Ge", "Ge", "Ge", "Ge", "Ge", "Ge", "Ge", "Ge", "Ge", "Ge", "Ge", "Ge", "Ge", "Ge", "Ge", "Ge", "Ge", "Ge", "Ge", "Sn", "Ge", "Ge", "Ge", "Ge", "Ge", "Ge", "Sn", "Ge", "Sn", "Ge", "Ge", "Ge", "Ge", "Ge", "Ge", "Ge", "Ge", "Ge", "Ge", "Ge", "Ge", "Ge", "Ge", "Ge", "Ge"], "positions_A": [[0.074, 7.992, 0.598], [1.97, 0.031, 2.035], [1.985, 2.005, 3.442], [0.072, 2.007, 4.877], [0.007, 7.992, 6.207], [1.967, 7.959, 7.625], [1.98, 2.042, 8.992], [0.012, 2.001, 10.486], [-0.004, 4.006, 0.758], [1.972, 3.98, 2.098], [1.988, 5.998, 3.452], [0.01, 5.986, 4.877], [0.133, 3.998, 6.173], [1.963, 4.026, 7.621], [1.979, 5.949, 8.993], [0.075, 5.98, 10.484], [3.925, 8.003, 0.587], [6.018, 7.973, 2.107], [6.009, 2.117, 3.585], [3.93, 2.011, 4.826], [3.994, 7.993, 6.204], [6.029, 0.032, 7.637], [6.011, 1.91, 9.126], [3.986, 2.001, 10.422], [4.007, 3.998, 0.749], [6.025, 4.021, 2.128], [6.007, 5.879, 3.576], [3.991, 5.983, 4.83], [3.859, 3.998, 6.179], [6.02, 3.966, 7.627], [6.011, 6.077, 9.122], [3.924, 5.98, 10.419], [0.121, 7.987, 11.811], [1.967, 0.031, 13.307], [1.987, 2.038, 14.669], [0.023, 2.029, 16.031], [0.007, 3.992, 11.9], [1.972, 3.961, 13.259], [1.985, 5.946, 14.659], [-0.019, 5.948, 16.04], [3.868, 7.987, 11.802], [6.012, 7.951, 13.247], [5.998, 2.113, 14.699], [3.968, 2.029, 16.012], [3.991, 3.992, 11.889], [6.02, 4.021, 13.251], [5.999, 5.861, 14.72], [4.009, 5.947, 16.015], [-0.018, 7.987, 17.357], [2.004, 7.986, 18.748], [2.011, 1.951, 20.224], [0.022, 1.965, 21.645], [0.021, 0.007, 23.12], [1.979, 0.017, 24.611], [1.994, 1.993, 26.105], [0.101, 1.979, 27.652], [0.015, 3.985, 17.444], [2.004, 3.989, 18.866], [1.998, 6.03, 20.208], [0.038, 6.015, 21.661], [0.103, 3.978, 23.024], [1.973, 3.971, 24.596], [1.918, 5.99, 25.998], [0.028, 6.023, 27.551], [4.011, -0.007, 17.336], [5.984, -0.003, 18.818], [5.978, 1.985, 20.268], [3.972, 1.966, 21.699], [3.976, 7.969, 23.159], [6.013, 7.942, 24.527], [5.979, 1.914, 26.188], [3.88, 1.974, 27.681], [3.976, 3.988, 17.423], [5.984, 3.986, 18.848], [5.987, 5.993, 20.271], [3.952, 6.015, 21.668], [3.882, 4.006, 23.064], [6.006, 4.055, 24.522], [6.09, 6.092, 26.073], [3.984, 6.019, 27.563], [0.05, 7.975, 29.07], [1.971, 7.989, 30.592], [1.963, 2.052, 31.941], [0.007, 2.042, 33.412], [0.015, 4.02, 29.001], [1.972, 4.009, 30.475], [1.987, 5.951, 31.945], [0.008, 5.961, 33.386], [3.949, 0.06, 29.173], [6.021, 0.02, 30.503], [6.033, 2.018, 31.939], [3.995, 2.046, 33.319], [3.985, 3.937, 29.103], [6.022, 3.985, 30.472], [6.008, 5.983, 31.917], [3.993, 5.96, 33.336]]}, "run_times": ["r²SCAN+rVV10 relaxation of a strained layer in VASP, 2 runs (32 atoms): 1,321 to 2,381 s each on 16 vCPUs (AMD EPYC).", "r²SCAN and HSE06 levels of a strained layer in VASP, 2 runs (32 atoms): 1,902 to 4,188 s each on 16 vCPUs (AMD EPYC).", "r²SCAN levels of a strained layer, without and with spin–orbit coupling, in VASP, 2 runs (32 atoms): 455 to 790 s each on 16 vCPUs (AMD EPYC).", "r²SCAN relaxation of the superlattice in VASP (96 atoms): 2,020 s on 60 vCPUs (AMD EPYC)."]}